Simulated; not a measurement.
{"formula": "NbOCl3", "space_group": "P-42_1m", "property": "piezoelectric response", "method": {"name": "r²SCAN+rVV10, from the Berry phases and stresses of strained cells, the Born charges and the vibrations at Γ, at 0 K, with the response to a field in r²SCAN", "program": "dft", "known_error": "In our tests of r²SCAN on three crystals like wurtzite, d₃₃ was 2 to 20% from the measured one, and a soft crystal's coefficients, or those whose electrons' and atoms' parts largely cancel, can be much further off."}, "notes": ["The coefficients are the independent ones of one domain, in Voigt's notation, with x along a and y in the plane of a and b. e is for a held strain, and d for a free crystal. Both change sign in the inverted crystal.", "The remaining notes are on the crystal's structure and ground state.", "The gap of a halide in r²SCAN+rVV10 is typically 25 to 35% too narrow, by our tests."], "caution": "Some of these results are doubtful; see the notes after them.", "values": {"largest_longitudinal_e_C_per_m2": 0.01, "largest_longitudinal_d_pC_per_N": 0.4, "largest_shear_d_pC_per_N": 2.2, "size_of_hydrostatic_d_pC_per_N": 0.0, "largest_longitudinal_g_mV_m_per_N": 7.2, "largest_thickness_coupling_k2_percent": 0.0, "largest_shear_thickness_coupling_k2_percent": 0.0, "largest_clamped_film_e31f_C_per_m2": 0.03, "largest_harvesting_figure_GPa": 0.01, "e_C_per_m2": {"e14": 0.0, "e36": 0.03}, "d_pC_per_N": {"d14": 0.0, "d36": 2.2}, "elastic_constants_GPa": {"C11": 19.5, "C12": 11.4, "C13": 8.2, "C33": 87.3, "C44": 12.6, "C66": 11.6}}, "structure": {"cell": {"a": 10.84, "c": 3.879}, "sites": [["Nb", "4e", 0.1276, 0.6276, 0.2025], ["O", "4e", 0.1154, 0.6154, 0.746], ["Cl", "4e", 0.3939, 0.8939, 0.7393], ["Cl", "8f", 0.107, 0.8363, 0.2532]], "relaxed_in": "r²SCAN+rVV10", "starting_structure": "a measured one from the Crystallography Open Database"}, "ground_state": {"method": "r²SCAN+rVV10", "program": "dft", "energy_above_hull_meV_per_atom": 0, "magnetic_order": "none"}, "notes_on_the_results": {"notes": ["The longitudinal e is largest in size along (x, y, z) = (0.58, 0.58, 0.58), at +0.01 C/m². Of that, +0.01 comes from the electrons with the atoms held, and 0.00 from the atoms' shifts.", "A plate's most nearly longitudinal thickness vibration has a coupling k² of under 0.1%, however the plate is cut. A shear thickness vibration's k² is under 0.1% in any cut.", "In a film that its substrate holds in the plane, the transverse coefficient e₃₁,f, which is the charge on its faces for a stretch in the plane, is up to 0.03 C/m² in size, with the film's normal along c. The harvesting figure e₃₁,f²/ε is under 0.1 GPa.", "In size, the largest longitudinal d is 0.4 pC/N, along (x, y, z) = (0.58, 0.58, 0.58). The largest voltage coefficient g of a plate with electrodes on its faces, which is d over the free crystal's permittivity, both along its normal, is 7.2 mV m/N, along (x, y, z) = (0.61, 0.61, 0.50). The largest shear coefficient of any cut is 2.2 pC/N in size, with the field along c, and the shear in the plane normal to the field. The crystal isn't polar, so an equal pressure on all sides gives no polarisation.", "No total e here reaches 0.1 C/m², and two programs' values can differ by 0.02 C/m², so e and the figures that follow from it are rough."]}, "run_times": {"this_property": ["r²SCAN+rVV10 finite-difference Γ-point phonons with their ground state (20 atoms, 24 k-points): 59 s on 16 vCPUs (AMD EPYC).", "r²SCAN DFPT permittivity and Born charges with their ground state (20 atoms, 24 k-points, further k-points of its own for the field's response): 27 s on 16 vCPUs (AMD EPYC).", "r²SCAN+rVV10 single point with Berry-phase polarisation, 3 runs (20 atoms, 63 k-points): 19 to 25 s each on 4 vCPUs (AMD EPYC), summing to 68 s.", "r²SCAN+rVV10 single point with Berry-phase polarisation, 2 runs (20 atoms, 63 k-points): 11 s each on 16 vCPUs (AMD EPYC).", "Together these used 33 vCPU-minutes."]}}